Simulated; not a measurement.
{"material": "amorphous SiO₂/largely crystalline HfO₂ with an oxide layer of 75% Be and 25% Ge", "family": "dipole layers between amorphous silica and largely crystalline hafnia", "design": {"dopant": "Be", "codopant": "Ge", "share": 25}, "added_cations_1e14_per_cm2": {"Be": 5.44, "Ge": 1.81}, "method": "Learned potentials made this structure. NEP89 quenched the two films, and PET-MAD relaxed them, and then, with every mass set to 25 u, melted the middle of the stack at 5000 K, held it at 3200 K for 4.5 ps, cooled it to 1400 K in 9 ps and then to 100 K, and relaxed it. r²SCAN at 500 eV (PAW, Γ point, dipole correction) then relaxed it for up to 12 steps, towards 0.12 eV/Å. Atoms tagged 0 stayed where the potentials put them, and those tagged 2 moved as one body. The undoped stacks' and crystalline oxides' values were calculated beforehand in the DFT code, with the same PAW files. A threshold shift is the vacuum step of a blank, which is the same stack with a layer of HfO₂, less this stack's.", "check_against_measurements": "This method missed its check: for six elements, differences between mean shifts were 0.32 V off, where 0.25 was allowed and predicting no change gives 0.44. That supports a large change's direction, and not its size. The other quantities are unchecked. No measured shift was compared for Be. No measured shift was compared for Ge.", "limits": "There is no silicon channel, gate metal or fixed charge, and the layer was put at the interface by hand. The potentials have no explicit long-range electrostatics. PET-MAD's energies favour large dipoles more than r²SCAN's do, so it probably exaggerates differences between layers. The slab's free faces can set its gap. The melt's height is fixed by an assumed volume for each oxide, which the added thickness mostly repeats.", "note": "This is one small glass. Its step scatters from glass to glass by 0.6 to 1.2 V, depending on the layer, so only the mean of many is a prediction. A state's shares are as the DFT code divides it among the atoms, and another division would give other shares.", "zero_of_the_shifts": "The blank only adds HfO₂ to HfO₂, which should shift nothing, yet its vacuum step lies 0.26 ± 0.05 V from that of the stack with no layer, for an unknown cause. So the zero of these shifts is unsure by about that much, and those from the blank were mostly more negative than the measured ones.", "threshold_shift_of_all_cells_V": {"mean": 0.095, "standard_error": 0.079, "cells": 124, "mean_from_the_stack_with_no_layer": 0.355}, "r2SCAN": {"vacuum_step_hafnia_less_silica_eV": -1.661, "slab_gap_eV": 4.091, "highest_filled_state_shares": {"O": 0.94, "Si": 0.02, "Hf": 0.01, "Be": 0.02, "Ge": 0.01}, "lowest_empty_state_shares": {"O": 0.39, "Si": 0.0, "Hf": 0.61, "Be": 0.0, "Ge": 0.0}, "threshold_shift_V": 0.042, "largest_force_left_eV_per_angstrom": 0.103, "dopants": {"Be": {"effective_coordination_number": 3.37, "oxygen_bond_angstrom": 1.617, "share_of_its_oxygens_on_Si": 0.53, "share_of_its_oxygens_on_Hf": 0.47}, "Ge": {"effective_coordination_number": 3.8, "oxygen_bond_angstrom": 1.758, "share_of_its_oxygens_on_Si": 0.12, "share_of_its_oxygens_on_Hf": 0.75}}, "Si_O_Si_bridges": 43, "oxygens_on_one_Si": 10, "O_O_bonds": 0}, "structure_from_the_learned_potentials": {"cell_angstrom": [10.5, 10.5, 28.0], "elements": "O O O O O O Si Si O Si Si O Si Si O O O Si O O O O O Si O Si O O O O O O Si O O Si Si Si O Si O O O O Si O O O Si O O Si Si Si O Si O O O Si O Si O O O Si O O O Si O O O Hf O Hf O O Hf O O O O O Hf Hf O O O O O O Hf O Hf O O O O Hf O O O O O O Hf Hf Hf Hf O O Hf O O O Hf Hf O O O Hf O O O Hf Hf Hf O Hf O O O Hf Hf O O Hf O O O O O Hf O O O Be O O Be O O Ge O O Be O Be Be Ge Be", "tags": "010010110101110000001111100001100101110110010101000011100010001111111111211221122212122212112112111122211112121122222122212122222121121112112111111111111111111111", "positions_angstrom": [[6.141, 8.973, 7.37], [10.479, 4.075, 12.227], [9.391, 1.949, 9.13], [10.166, 5.298, 6.324], [0.952, 7.901, 10.039], [6.963, 2.756, 8.482], [8.348, 3.213, 9.251], [0.526, 9.679, 14.029], [1.742, 6.793, 5.552], [4.378, 8.784, 10.53], [8.683, 5.002, 6.93], [8.43, 10.406, 11.166], [8.848, 3.919, 12.251], [3.544, 9.996, 13.92], [5.403, 3.307, 6.524], [3.148, 7.397, 7.728], [1.824, 9.548, 8.053], [3.17, 6.574, 6.324], [3.683, 3.306, 8.502], [4.172, 9.455, 9.119], [5.78, 9.396, 11.042], [8.155, 5.272, 12.802], [2.026, 6.662, 12.125], [3.347, 3.389, 10.077], [4.556, 7.246, 10.16], [0.199, 6.823, 6.074], [8.494, 9.266, 6.646], [4.538, 7.1, 5.595], [6.724, 8.22, 5.074], [4.146, 2.29, 10.947], [0.311, 1.584, 12.075], [7.877, 6.436, 6.708], [0.592, 8.653, 8.64], [1.77, 3.225, 10.437], [10.077, 9.801, 9.123], [9.0, 0.362, 9.646], [1.628, 8.07, 11.527], [7.216, 9.428, 11.777], [7.638, 0.006, 8.884], [7.03, 6.404, 12.443], [4.737, 10.477, 14.954], [3.407, 5.007, 6.575], [8.854, 4.558, 8.503], [2.53, 2.996, 12.945], [5.357, 8.448, 6.013], [6.119, 6.673, 13.816], [4.016, 9.436, 6.355], [5.45, 2.521, 13.243], [8.147, 7.855, 5.864], [7.968, 3.675, 6.244], [6.979, 1.038, 6.537], [7.304, 10.127, 7.357], [4.031, 2.151, 12.564], [5.089, 5.768, 10.027], [6.81, 10.165, 13.154], [4.506, 4.257, 7.491], [0.11, 7.644, 7.476], [5.345, 5.358, 8.404], [7.672, 7.875, 12.034], [3.329, 9.028, 7.803], [9.567, 7.525, 5.096], [6.842, 2.643, 6.872], [8.196, 3.575, 10.802], [3.664, 0.59, 12.754], [2.982, 8.979, 11.319], [6.327, 10.326, 14.672], [3.914, 4.816, 10.566], [0.034, 8.712, 15.39], [6.312, 5.756, 11.115], [1.142, 2.937, 11.919], [0.665, 8.917, 12.603], [2.029, 10.128, 14.501], [10.376, 3.552, 22.924], [3.126, 9.138, 17.576], [1.905, 4.583, 17.561], [10.374, 10.243, 21.398], [5.124, 9.124, 21.111], [8.467, 2.556, 16.912], [5.082, 6.34, 18.663], [5.124, 6.402, 20.912], [5.125, 3.873, 21.102], [6.872, 3.553, 22.921], [3.305, 0.039, 19.295], [8.624, 9.128, 21.106], [5.173, 1.106, 18.738], [6.874, 4.991, 21.392], [10.377, 6.359, 22.864], [10.372, 1.109, 22.875], [0.112, 6.229, 16.842], [1.623, 9.123, 21.107], [1.226, 8.236, 18.261], [3.416, 5.256, 19.368], [1.623, 7.65, 22.495], [8.603, 0.119, 17.09], [4.143, 6.883, 14.84], [8.625, 3.878, 21.11], [8.914, 8.192, 17.964], [3.337, 2.437, 18.502], [8.29, 6.875, 15.435], [6.977, 9.075, 17.593], [5.132, 1.152, 20.914], [8.624, 6.405, 20.909], [3.371, 8.799, 22.926], [6.708, 7.585, 18.871], [5.64, 7.032, 16.405], [1.61, 0.131, 17.254], [6.796, 3.692, 17.654], [1.624, 2.404, 22.5], [8.541, 6.364, 18.748], [5.124, 7.652, 22.498], [0.649, 3.71, 15.294], [0.03, 2.557, 18.482], [10.376, 4.989, 21.392], [3.375, 6.356, 22.868], [1.629, 6.4, 20.91], [10.372, 8.8, 22.922], [3.374, 10.237, 21.397], [10.406, 9.413, 17.388], [6.873, 6.359, 22.866], [6.874, 8.801, 22.924], [8.625, 1.157, 20.914], [1.636, 1.35, 18.856], [1.626, 3.871, 21.105], [5.074, 9.878, 17.598], [3.375, 3.55, 22.923], [3.375, 4.989, 21.393], [8.623, 7.655, 22.494], [5.126, 2.405, 22.496], [3.377, 1.108, 22.867], [8.71, 1.424, 18.776], [1.62, 1.15, 20.917], [10.374, 5.47, 19.275], [4.914, 4.679, 17.363], [6.874, 10.243, 21.399], [10.4, 4.126, 16.972], [10.319, 0.051, 19.214], [6.8, 5.14, 19.233], [8.625, 2.405, 22.501], [7.028, 2.494, 19.202], [3.022, 7.864, 16.118], [6.879, 1.11, 22.875], [0.214, 6.345, 13.924], [3.568, 7.637, 18.793], [1.73, 6.297, 18.749], [3.948, 8.447, 13.664], [2.754, 5.471, 14.41], [9.877, 0.305, 14.121], [1.622, 6.09, 13.446], [6.912, 9.086, 15.526], [3.227, 3.117, 15.626], [6.893, 2.202, 13.663], [8.42, 2.569, 13.162], [7.1, 1.248, 15.005], [3.438, 3.667, 17.209], [8.435, 4.943, 17.348], [5.574, 2.166, 17.159], [9.661, 1.39, 13.065], [7.007, 10.47, 19.162], [8.211, 1.293, 16.067], [6.843, 7.271, 15.242], [9.983, 6.904, 15.315], [2.196, 3.909, 14.763]]}, "structure_after_r2SCAN": {"cell_angstrom": [10.5, 10.5, 28.0], "elements": "O O O O O O Si Si O Si Si O Si Si O O O Si O O O O O Si O Si O O O O O O Si O O Si Si Si O Si O O O O Si O O O Si O O Si Si Si O Si O O O Si O Si O O O Si O O O Si O O O Hf O Hf O O Hf O O O O O Hf Hf O O O O O O Hf O Hf O O O O Hf O O O O O O Hf Hf Hf Hf O O Hf O O O Hf Hf O O O Hf O O O Hf Hf Hf O Hf O O O Hf Hf O O Hf O O O O O Hf O O O Be O O Be O O Ge O O Be O Be Be Ge Be", "tags": "010010110101110000001111100001100101110110010101000011100010001111111111211221122212122212112112111122211112121122222122212122222121121112112111111111111111111111", "positions_angstrom": [[6.141, 8.973, 7.37], [10.761, 3.955, 12.118], [9.391, 1.949, 9.13], [10.166, 5.298, 6.324], [0.987, 7.909, 10.033], [6.963, 2.756, 8.482], [8.357, 3.207, 9.246], [0.781, 9.65, 14.012], [1.742, 6.793, 5.552], [4.42, 8.763, 10.518], [8.683, 5.002, 6.93], [8.481, 10.447, 11.144], [9.125, 3.879, 12.182], [3.877, 9.886, 13.851], [5.403, 3.307, 6.524], [3.148, 7.397, 7.728], [1.824, 9.548, 8.053], [3.17, 6.574, 6.324], [3.683, 3.306, 8.502], [4.172, 9.455, 9.119], [5.888, 9.31, 10.912], [8.476, 5.294, 12.624], [2.073, 6.728, 12.143], [3.566, 3.289, 10.099], [4.527, 7.197, 10.221], [0.199, 6.823, 6.074], [8.494, 9.266, 6.646], [4.538, 7.1, 5.595], [6.724, 8.22, 5.074], [4.497, 2.232, 10.897], [0.682, 1.468, 12.298], [7.877, 6.436, 6.708], [0.592, 8.653, 8.64], [2.024, 2.993, 10.477], [10.077, 9.801, 9.123], [9.009, 0.373, 9.62], [1.674, 8.114, 11.507], [7.31, 9.384, 11.666], [7.638, 0.006, 8.884], [7.308, 6.38, 12.261], [5.011, 10.271, 15.025], [3.407, 5.007, 6.575], [8.854, 4.558, 8.503], [2.924, 2.921, 12.905], [5.357, 8.448, 6.013], [6.505, 6.592, 13.691], [4.016, 9.436, 6.355], [5.887, 2.439, 13.165], [8.147, 7.855, 5.864], [7.968, 3.675, 6.244], [6.979, 1.038, 6.537], [7.304, 10.127, 7.357], [4.451, 2.08, 12.521], [5.155, 5.758, 10.023], [6.837, 10.0, 13.064], [4.506, 4.257, 7.491], [0.11, 7.644, 7.476], [5.345, 5.358, 8.404], [7.892, 7.86, 11.833], [3.329, 9.028, 7.803], [9.567, 7.525, 5.096], [6.842, 2.643, 6.872], [8.318, 3.501, 10.824], [4.098, 0.529, 12.75], [3.027, 9.029, 11.321], [6.617, 10.175, 14.635], [4.075, 4.73, 10.63], [0.42, 8.538, 15.252], [6.478, 5.764, 10.994], [1.461, 2.812, 11.977], [0.677, 8.964, 12.56], [2.322, 10.043, 14.322], [11.193, 3.23, 22.687], [3.993, 8.831, 17.37], [2.66, 4.435, 17.212], [11.191, 9.921, 21.161], [5.942, 8.802, 20.874], [9.231, 2.119, 16.631], [5.87, 5.968, 18.358], [5.941, 6.08, 20.675], [5.942, 3.551, 20.865], [7.69, 3.231, 22.684], [4.116, -0.254, 19.06], [9.441, 8.806, 20.868], [5.998, 0.75, 18.53], [7.691, 4.669, 21.155], [11.194, 6.037, 22.626], [11.189, 0.787, 22.638], [0.576, 6.111, 16.769], [2.441, 8.801, 20.87], [2.079, 7.934, 18.224], [4.203, 4.89, 19.12], [2.441, 7.328, 22.258], [9.391, -0.294, 16.852], [4.447, 6.737, 14.594], [9.442, 3.556, 20.872], [9.756, 7.978, 18.098], [4.045, 2.175, 18.187], [8.604, 6.94, 15.793], [7.88, 8.743, 17.334], [5.949, 0.83, 20.677], [9.442, 6.083, 20.672], [4.188, 8.477, 22.689], [7.492, 7.176, 18.465], [5.894, 6.753, 16.164], [2.429, -0.222, 17.064], [7.59, 3.288, 17.395], [2.442, 2.082, 22.263], [9.357, 6.026, 18.454], [5.941, 7.33, 22.261], [1.263, 3.399, 15.078], [0.83, 2.238, 18.195], [11.194, 4.667, 21.155], [4.192, 6.034, 22.63], [2.446, 6.078, 20.672], [11.19, 8.478, 22.685], [4.191, 9.915, 21.16], [11.262, 9.025, 17.315], [7.691, 6.037, 22.629], [7.692, 8.479, 22.687], [9.443, 0.835, 20.677], [2.434, 1.044, 18.614], [2.443, 3.548, 20.868], [5.934, 9.504, 17.478], [4.193, 3.228, 22.686], [4.192, 4.667, 21.156], [9.441, 7.333, 22.257], [5.943, 2.083, 22.259], [4.194, 0.786, 22.63], [9.486, 1.056, 18.489], [2.438, 0.828, 20.68], [11.174, 5.068, 19.027], [5.728, 4.295, 17.122], [7.692, 9.921, 21.162], [11.122, 3.822, 16.79], [11.134, -0.235, 18.996], [7.624, 4.776, 18.973], [9.442, 2.083, 22.264], [7.827, 2.135, 18.961], [3.369, 7.736, 15.868], [7.696, 0.788, 22.638], [0.342, 6.025, 13.932], [4.369, 7.266, 18.524], [2.544, 5.998, 18.578], [4.308, 8.371, 13.471], [3.047, 5.347, 14.176], [10.165, 0.358, 14.347], [1.787, 5.953, 13.386], [7.275, 8.877, 15.332], [3.932, 3.003, 15.301], [7.288, 2.048, 13.658], [8.781, 2.573, 13.195], [7.594, 0.984, 14.862], [4.168, 3.423, 16.923], [9.183, 4.559, 17.021], [6.306, 1.792, 16.95], [10.01, 1.471, 13.238], [7.842, 10.123, 18.949], [9.098, 0.815, 15.638], [7.126, 7.141, 15.151], [10.281, 6.758, 15.317], [2.76, 3.7, 14.499]]}, "run_times": ["melt and quench of 2 cells with the learned potential PET-MAD, 64 runs (162 atoms): 2,275 to 5,627 s each on 4 vCPUs (AMD EPYC, Intel Xeon).", "r²SCAN relaxation, 128 runs (162 atoms): 109 to 960 s each on 16 vCPUs (AMD EPYC, Intel Xeon).", "HSE06 single point, 4 runs (162 atoms): 334 to 816 s each on 16 vCPUs (AMD EPYC, Intel Xeon)."]}